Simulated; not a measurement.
{"formula": "Sr6Ag2O", "space_group": "P2_1/c", "property": "electric field gradients and quadrupole couplings", "method": {"name": "r²SCAN", "program": "dft", "known_error": "In our tests on 74 crystals, 83 quadrupole couplings of various elements lay typically 10% from the measured ones, and within 25% four times in five, though small ones can be far off."}, "notes": ["The gradients are for atoms at rest. Vzz is the tensor's principal value of largest size. A coupling is the size of eQVzz/h, for the isotope's tabulated quadrupole moment Q (Stone, IAEA, INDC(NDS)-0833, 2021). A site's number counts its element's sites in the structure's order."], "caution": "Some of these results are doubtful; see the notes after them.", "structure": {"cell": {"a": 7.288, "b": 8.162, "c": 12.523, "beta": 123.59}, "sites": [["Sr", "4e", 0.1196, 0.0287, 0.2353], ["Sr", "4e", 0.2154, 0.7029, 0.0574], ["Sr", "4e", 0.3554, 0.1666, 0.0537], ["Ag", "4e", 0.2923, 0.1023, 0.7524], ["O", "2a", 0, 0, 0]], "relaxed_in": "r²SCAN", "starting_structure": "a calculated one from the Alexandria database"}, "values": {"sites": {"Sr1": {"Vzz_1e21_V_per_m2": -3.75, "asymmetry": 1.0, "isotope": "87Sr", "quadrupole_coupling_size_MHz": 27.6, "highest_NQR_line_MHz": 4.21}, "Sr2": {"Vzz_1e21_V_per_m2": 4.46, "asymmetry": 0.52, "isotope": "87Sr", "quadrupole_coupling_size_MHz": 32.9, "highest_NQR_line_MHz": 5.36}, "Sr3": {"Vzz_1e21_V_per_m2": 3.09, "asymmetry": 0.64, "isotope": "87Sr", "quadrupole_coupling_size_MHz": 22.8, "highest_NQR_line_MHz": 3.67}, "Ag": {"Vzz_1e21_V_per_m2": 3.42, "asymmetry": 0.25}, "O": {"Vzz_1e21_V_per_m2": -1.23, "asymmetry": 0.96, "Vzz_axis": "at 16° to its shortest bond (to Sr)", "isotope": "17O", "quadrupole_coupling_size_MHz": 0.763, "highest_NQR_line_MHz": 0.203}}}, "ground_state": {"method": "r²SCAN", "program": "dft", "energy_above_hull_meV_per_atom": 59, "magnetic_order": "none"}, "notes_on_the_results": {"notes": ["By Löwdin's projections, O's p orbital along the axis of Vzz holds 1.70 electrons, and the two across it 1.67 each on average. These counts move charge from anions to cations, so they compare only between sites with like neighbours, and to about 0.03 electron. In our tests an imbalance of under 0.2 electron followed the gradient poorly.", "At Sr1, Sr2, Sr3 and Ag, a coarser mesh of k-points may change the gradient by up to a quarter, or by 0.04 × 10²¹ V/m² where it is small.", "Where the asymmetry is near 1, Vzz's sign and axis say little."]}, "run_times": {"this_property": ["r²SCAN single point with electric field gradients, 2 runs (18 atoms): 38 s (144 k-points) and 1.9 min (288 k-points) on 16 vCPUs (Intel Xeon).", "r²SCAN single point (18 atoms, 144 k-points): 54 s on 16 vCPUs (Intel Xeon).", "Together these used 54 vCPU-minutes."]}}